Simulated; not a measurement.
{"formula": "NiAs2O4", "space_group": "P4_2/mbc", "property": "band gap and magnetic moments under pressure", "method": {"name": "r²SCAN+U (U = 2.4 eV on Ni), from cells of slightly less and more volume with the shape and atoms relaxed, at 0 K", "program": "dft", "known_error": "In our tests of r²SCAN on nine mostly stiff crystals without moments, the gap's dE/d ln V was on average 1.0 eV from the measured one and its dE/dP 7 meV per GPa, though a soft crystal's error per GPa can be many times that, and those tests say nothing of a magnet's slopes."}, "notes": ["The remaining notes are on the crystal's structure and ground state.", "In our tests on oxides of divalent Mn or Ni, the gap in r²SCAN with a U was mostly too narrow, by up to 1.8 eV.", "r²SCAN+U can choose the wrong magnetic order, or give one to a crystal that really has none."], "caution": "Some of these results are doubtful; see the notes after them.", "values": {"gap_slope_with_pressure_meV_per_GPa": 5.0, "gap_slope_with_log_volume_eV": -0.36, "least_direct_gap_slope_with_log_volume_eV": 1.75, "log_moment_slope_with_log_volume": -0.02, "hydrostatic_bulk_modulus_GPa": 71.9}, "structure": {"cell": {"a": 8.263, "c": 5.642}, "sites": [["Ni", "4d", 0, 0.5, 0.25], ["As", "8h", 0.1709, 0.1848, 0], ["O", "8g", 0.1823, 0.6823, 0.25], ["O", "8h", 0.1368, 0.3917, 0]], "relaxed_in": "r²SCAN+U (U = 2.4 eV on Ni)", "starting_structure": "a calculated one from the Materials Project"}, "ground_state": {"method": "r²SCAN+U", "program": "dft", "energy_above_hull_meV_per_atom": 0, "band_gap_eV": 3.17, "magnetic_order": "antiferromagnetic"}, "notes_on_the_results": {"notes": ["With 2% less and more volume (steps of 0.02 in ln V), and the shape and atoms relaxed, in the same magnetic order, the pressure changes by +1.52 and −1.36 GPa, which is a bulk modulus of 71.9 GPa. Each 1% of volume changes a by 0.37% and c by 0.25%.", "The r²SCAN+U gap changes by +5 meV when squeezed and by −10 meV when stretched, so dE/d ln V is −0.36 eV and dE/dP is 5.0 meV per GPa. The two sides differ, so that slope is rough.", "The least direct gap changes by −37 meV when squeezed and by +33 meV when stretched, so its dE/d ln V is 1.75 eV and its dE/dP is −24.4 meV per GPa.", "The integral of the spin density's size, which is 0.29 μB per atom, changes by +0.03% when squeezed and by −0.03% when stretched, so d ln m/d ln V is −0.02.", "A slope of under 1 eV in the volume is within the method's error, so even its sign is unsure."]}, "run_times": {"this_property": ["r²SCAN+U relaxation in a fixed cell, 5 runs (28 atoms, 175 k-points, spin-polarised): from 25 s (1 step) to 85 s (6 steps) on 16 vCPUs (AMD EPYC), summing to 4.9 min.", "r²SCAN+U single point with band energies, 3 runs (28 atoms, 175 k-points, spin-polarised): from 35 s (bands at 26 k-points) to 42 s (bands at 44 k-points) on 16 vCPUs (AMD EPYC), summing to 1.9 min.", "Together these used 1.8 vCPU-hours."]}}